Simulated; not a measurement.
{"material": "amorphous Si₃₇Al₃₃La₃₀ oxide", "family": "amorphous high-κ oxides", "design": {"base": "Al", "second": "Si", "second_percent": 37, "third": "La", "third_percent": 30, "fourth": null, "fourth_percent": 0, "nitrogen": 0}, "nominal_atomic_percent": {"Al": 12.29, "La": 11.17, "O": 62.76, "Si": 13.78}, "method": "The learned potential PET-MAD-S 1.6 cooled 6 melts of about 102 atoms (starting temperature 4200 to 4400 K) at 92 to 97 K/ps, with its pressure corrected to DFT's, to 45% of their starting temperature, and then to 300 K in a few ps. r²SCAN+rVV10 then relaxed each glass's atoms and volume at 0 K. Springs kept the hot anions from pairing. So fast a quench leaves more disorder than a real glass has, and the composition may really crystallise or unmix. VASP then calculated the cells in r²SCAN+rVV10 at one k-point, without spin. A cell counts as relaxed if no force is over 0.15 eV/Å. A learned potential proposes how the ions follow a strain or a field, and directions in which it slides are pinned. That can leave one cell's modulus a fifth too high. The moduli are Voigt's averages, an upper bound. Neighbours are counted within 1.32 times the cation's usual distance to its three nearest anions, and their means are over the cations. The mean bond length averages each kind of bond's median. The formation energy is from the elements' crystals and molecules, whose runs had their own cutoff and k-meshes, with no correction. ε∞ and the Born charges are plain r²SCAN's. The spectrum is VASP's r²SCAN+U, with a U of 3 eV on La's 4f shell, in Dudarev's form. It is of independent electrons on a 2×2×2 mesh, with the empty bands raised by HSE06's shift from r²SCAN+U's levels. Tauc's line is fitted where α is 30,000 to 200,000 per cm, and no gap is given where it ends well below the cells' lowest transitions. The index is at 633 nm, from ε∞ in a finite field, with that spectrum's dispersion.", "check_against_measurements": {"summary": "Against measurements on dense films and bulk glasses of oxides and oxynitrides, this method's mean error, and its root-mean-square error in a change, were: density 1% low and 5% (45 cases); Young's modulus 18% low and 21% (29 cases); index 1% high and 3% (34 cases); dielectric constant κ 3% low and 37% (76 cases); Tauc gap 13% low and 23% (31 cases, and 1 with no value). Over amorphous materials of all sorts, they were 1% high and 2% for 50 bond lengths, and 1% high and 13% for 53 coordination numbers. No formation energy or thermal conductivity was compared. Those cases had no U on La, so the Tauc gap and the index with it haven't been compared with measurements.", "properties": {"density": {"bar": "met", "least_change_taken_as_resolved": "12%"}, "Young's modulus": {"bar": "missed, with an error in a change of 21% (23% among films), against a bar of 11% and 64% for predicting no change", "least_change_taken_as_resolved": "26%"}, "refractive index": {"bar": "missed, with an error in a change of 4.1% among films, against a bar of 3.5% and 19% for predicting no change", "least_change_taken_as_resolved": "7%"}, "dielectric constant κ": {"bar": "missed, with an error in a change of 37% (45% among films), against a bar of 15% and 90% for predicting no change", "least_change_taken_as_resolved": "57%"}, "Tauc gap": {"bar": "missed, with an error in a change of 23%, against a bar of 9% and 39% for predicting no change", "least_change_taken_as_resolved": "26%"}, "mean bond length": {"bar": "missed, with an error in a change of 2.7% among films, against a bar of 2% and 22% for predicting no change", "least_change_taken_as_resolved": "4%"}, "mean coordination number": {"bar": "missed, with an error in a change of 13% (15% among films), against a bar of 10% and 69% for predicting no change", "least_change_taken_as_resolved": "17%"}}}, "known_limit": "In the comparison with measurements, five of nine films with much La or Zr had a calculated κ of 1.6 to 1.8 times the measured one, though two of LaLuO₃ had a third too little. So a rise in κ that comes from adding either may not be real.", "density_g_per_cm3": {"mean": 3.974, "standard_error": 0.051, "cells": 6}, "youngs_modulus_gpa": {"mean": 82.085, "standard_error": 5.487, "cells": 6}, "refractive_index": {"mean": 1.743, "standard_error": 0.008, "cells": 4}, "static_dielectric_constant": {"mean": 11.426, "standard_error": 0.644, "cells": 4}, "tauc_gap_ev": {"mean": 6.136, "standard_error": 0.062, "cells": 4}, "mean_coordination": {"mean": 5.013, "standard_error": 0.058, "cells": 6}, "mean_bond_length_angstrom": {"mean": 2.057, "standard_error": 0.009, "cells": 6}, "formation_energy_ev_per_atom": {"mean": -3.315, "standard_error": 0.009, "cells": 6}, "reuss_lower_bound_on_youngs_modulus_gpa": 65.44, "neighbours": {"Al": {"O": {"number": 4.213, "median_distance_angstrom": 1.773}}, "La": {"O": {"number": 7.101, "median_distance_angstrom": 2.534}}, "O": {"Al": {"number": 0.823, "median_distance_angstrom": 1.773}, "La": {"number": 1.276, "median_distance_angstrom": 2.534}, "Si": {"number": 0.878, "median_distance_angstrom": 1.631}}, "Si": {"O": {"number": 4.012, "median_distance_angstrom": 1.631}}}, "spectrum": {"note": "Near and below the gap it includes the defect states that so fast a quench leaves.", "photon_energy_ev": [5.1, 5.6, 6.1, 6.6, 7.1, 7.6, 8.1, 8.6, 9.1], "epsilon_2": [0.0, 0.002, 0.029, 0.154, 0.474, 1.074, 1.86, 2.545, 2.822]}, "notes_on_the_results": {"remarks": ["HSE06's highest filled and lowest empty levels at Γ, which may be a defect's, lie 5.84, 5.55, 5.80, 5.26 eV apart in the cells. It puts the six levels on each side of the gap 1.16 eV further apart, on average, than r²SCAN+U does.", "Tauc's line is fitted to the cells' mean r²SCAN+U spectrum of independent electrons, raised by that much, where α is 30,000 to 200,000 cm⁻¹. α first reaches 10,000 cm⁻¹ at 6.35 eV and 100,000 cm⁻¹ at 7.20 eV.", "The cells' own indices are 1.747, 1.735, 1.726, 1.764, and those cells' mean density is 4.039 g/cm³."]}, "run_times": ["melt and quench on the learned potential PET-MAD-S 1.6, 2 runs (102 atoms): 4,262 to 7,501 s each on 4 vCPUs (AMD EPYC, Intel Xeon).", "r²SCAN+rVV10 relaxation in VASP, 6 runs (102 atoms): 333 to 1,631 s each on 16 vCPUs (AMD EPYC, Intel Xeon).", "r²SCAN response to a field in VASP, 4 runs (102 atoms): 1,569 to 2,797 s each on 16 vCPUs (AMD EPYC).", "r²SCAN+rVV10 force constants in VASP, 4 runs (102 atoms): 667 to 1,302 s each on 16 vCPUs (AMD EPYC, Intel Xeon).", "r²SCAN+rVV10 elastic constants in VASP, 6 runs (102 atoms): 897 to 2,466 s each on 16 vCPUs (AMD EPYC, Intel Xeon).", "HSE06 levels in VASP, 4 runs (102 atoms): 249 to 370 s each on 16 vCPUs (AMD EPYC, Intel Xeon).", "melt and quench on the learned potential PET-MAD-S 1.6 (with VASP's single points, to correct its pressure), 4 runs (102 atoms): 3,894 to 4,117 s each on 4 vCPUs (Intel Xeon).", "r²SCAN response to a field in VASP (again, by damped steps, as the Born charges had missed their sum rule) (102 atoms): 3,054 s on 16 vCPUs (AMD EPYC).", "r²SCAN+U levels in VASP, 4 runs (102 atoms): 188 to 467 s each on 4 vCPUs (AMD EPYC, Intel Xeon).", "r²SCAN+U optical spectrum in VASP, 4 runs (102 atoms): 555 to 859 s each on 16 vCPUs (AMD EPYC, Intel Xeon)."]}